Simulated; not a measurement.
{"formula": "Zn2MnSiO4(OH)2", "space_group": "P2_1/c", "property": "electric field gradients and quadrupole couplings", "method": {"name": "r²SCAN+U (U = 1.7 eV on Mn)", "program": "dft", "known_error": "In our tests on 74 crystals, none a known magnet or with a U, 83 quadrupole couplings lay typically 10% from the measured ones, but small ones can be far off, and in four salts with nearly degenerate d orbitals Fe's Mössbauer splittings were mostly 1.6 to 3 times too large."}, "notes": ["The gradients are for atoms at rest. Vzz is the tensor's principal value of largest size. A coupling is the size of eQVzz/h, for the isotope's tabulated quadrupole moment Q (Stone, IAEA, INDC(NDS)-0833, 2021). A site's number counts its element's sites in the structure's order.", "The gradients are those of the magnetic state, whose order, uneven filling of the orbitals or slight distortion can give a site a gradient or an asymmetry that the structure's symmetry forbids. Where it makes a site's atoms differ, the largest is given. An NQR line leaves out the hyperfine field of that order, which would split it.", "Our tests had no ²H. Where water or a CH₃, NH₃ or NH₄ group turns, a measured coupling is an average, and can be far smaller.", "The remaining notes are on the crystal's structure and ground state.", "In our tests on oxides of divalent Mn or Ni, the gap in r²SCAN with a U was mostly too narrow, by up to 1.8 eV.", "r²SCAN+U can choose the wrong magnetic order, or give one to a crystal that really has none."], "caution": "Some of these results are doubtful; see the notes after them.", "values": {"sites": {"Zn1": {"Vzz_1e21_V_per_m2": 1.74, "asymmetry": 0.58, "isotope": "67Zn", "quadrupole_coupling_size_MHz": 5.15, "highest_NQR_line_MHz": 1.46}, "Zn2": {"Vzz_1e21_V_per_m2": -3.76, "asymmetry": 0.92, "isotope": "67Zn", "quadrupole_coupling_size_MHz": 11.1, "highest_NQR_line_MHz": 2.97}, "Mn": {"Vzz_1e21_V_per_m2": 2.74, "asymmetry": 0.46, "Vzz_axis": "towards a neighbouring O", "isotope": "55Mn", "quadrupole_coupling_size_MHz": 21.9, "highest_NQR_line_MHz": 6.32}, "H1": {"Vzz_1e21_V_per_m2": 3.94, "asymmetry": 0.03, "isotope": "2H", "quadrupole_coupling_size_MHz": 0.272, "highest_NQR_line_MHz": 0.206}, "H2": {"Vzz_1e21_V_per_m2": 4.1, "asymmetry": 0.01, "isotope": "2H", "quadrupole_coupling_size_MHz": 0.283, "highest_NQR_line_MHz": 0.213}, "Si": {"Vzz_1e21_V_per_m2": 0.78, "asymmetry": 0.34}, "O1": {"Vzz_1e21_V_per_m2": -7.24, "asymmetry": 0.37, "isotope": "17O", "quadrupole_coupling_size_MHz": 4.48, "highest_NQR_line_MHz": 1.31}, "O2": {"Vzz_1e21_V_per_m2": -6.75, "asymmetry": 0.36, "isotope": "17O", "quadrupole_coupling_size_MHz": 4.18, "highest_NQR_line_MHz": 1.22}, "O3": {"Vzz_1e21_V_per_m2": -5.36, "asymmetry": 0.63, "isotope": "17O", "quadrupole_coupling_size_MHz": 3.32, "highest_NQR_line_MHz": 0.932}, "O4": {"Vzz_1e21_V_per_m2": -5.11, "asymmetry": 0.8, "isotope": "17O", "quadrupole_coupling_size_MHz": 3.16, "highest_NQR_line_MHz": 0.864}, "O5": {"Vzz_1e21_V_per_m2": 10.2, "asymmetry": 0.46, "isotope": "17O", "quadrupole_coupling_size_MHz": 6.3, "highest_NQR_line_MHz": 1.82}, "O6": {"Vzz_1e21_V_per_m2": 11.0, "asymmetry": 0.19, "isotope": "17O", "quadrupole_coupling_size_MHz": 6.84, "highest_NQR_line_MHz": 2.04}}}, "structure": {"cell": {"a": 11.755, "b": 5.297, "c": 8.177, "beta": 95.6}, "sites": [["Zn", "4e", 0.0801, 0.0649, 0.271], ["Zn", "4e", 0.2498, 0.0609, 0.6062], ["Mn", "4e", 0.4522, 0.7427, 0.3928], ["H", "4e", 0.3632, 0.2798, 0.9075], ["H", "4e", 0.3662, -0.0204, 0.1449], ["Si", "4e", 0.1704, 0.565, 0.4307], ["O", "4e", 0.0646, 0.0744, 0.8203], ["O", "4e", 0.139, 0.6391, 0.96], ["O", "4e", 0.1932, 0.0801, 0.1075], ["O", "4e", 0.2842, 0.5381, 0.3323], ["O", "4e", 0.3843, 0.0901, 0.4885], ["O", "4e", 0.4432, 0.5873, 0.6504]], "relaxed_in": "r²SCAN+U (U = 1.7 eV on Mn)", "starting_structure": "a measured one from the Crystallography Open Database"}, "ground_state": {"method": "r²SCAN+U", "program": "dft", "energy_above_hull_meV_per_atom": 0, "magnetic_order": "antiferromagnetic"}, "notes_on_the_results": {"notes": ["By Löwdin's projections, Mn's d orbitals hold 5.21 electrons, and dxy + dx²−y² − (dxz + dyz)/2 − dz² is +0.02, with z along the axis of Vzz. These counts move charge from anions to cations, so they compare only between sites with like neighbours, and to about 0.03 electron. A positive imbalance makes Vzz more positive, but uneven p orbitals, which aren't counted, often outweigh it.", "Where the asymmetry is near 1, Vzz's sign and axis say little."]}, "run_times": {"this_property": ["r²SCAN+U single point with electric field gradients (48 atoms, 80 k-points, spin-polarised): 1.9 min on 16 vCPUs (AMD EPYC).", "r²SCAN+U single point (48 atoms, 80 k-points, spin-polarised): 2.1 min on 16 vCPUs (AMD EPYC).", "Together these used 64 vCPU-minutes."]}}